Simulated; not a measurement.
{"formula": "Sr3AlSb3", "space_group": "Cmce", "property": "point defect", "of": {"defect": "Li on Sr's site", "site": ["Sr", "8f", 0, 0.1888, 0.1466]}, "method": {"name": "HSE06 supercell at one k-point, with the atoms held where r²SCAN+rVV10 left them after a search in PBEsol, and corrected for its size", "program": "VASP 6.6.1, with our DFT code for the band gap and the permittivities, and pydefect 0.10.1 for the correction", "known_error": "Only two deep acceptors' levels were checked, which were 0.06 and 0.13 eV deeper than measured."}, "notes": ["A shallow level's depth isn't the hybrid's own, since the model takes its mass and permittivity from the study in r²SCAN.", "The remaining notes are on the crystal's structure and ground state.", "Without spin–orbit coupling, a narrow gap in r²SCAN+rVV10 of a compound of Sb, Te, Hg or Tl can be too wide as well as too narrow.", "With spin–orbit coupling a gap in r²SCAN+rVV10 is usually too narrow, so it needn't be nearer the real one than the gap without."], "caution": "Some of these results are doubtful; see the notes after them.", "values": {"host_band_gap_eV": 1.02, "stable_charges": [0, -1], "transition_levels": [{"charges": "0/-1", "above_valence_band_eV": 0.03, "below_conduction_band_eV": 1.0, "kind": "shallow acceptor"}]}, "structure": {"cell": {"a": 20.421, "b": 6.906, "c": 13.524}, "sites": [["Sr", "8f", 0, 0.1888, 0.1466], ["Sr", "16g", 0.1758, 0.1968, 0.8703], ["Al", "8d", 0.4138, 0, 0], ["Sb", "8f", 0, 0.2125, 0.3929], ["Sb", "16g", 0.1605, 0.2115, 0.6223]], "relaxed_in": "r²SCAN+rVV10", "starting_structure": "a calculated one from the Materials Project"}, "ground_state": {"method": "r²SCAN+rVV10", "program": "our DFT code", "energy_above_hull_meV_per_atom": 0, "magnetic_order": "none"}, "notes_on_the_results": {"notes": ["Charges from +1 to −1 were calculated, in a supercell of 56 atoms whose images lie 10.8 Å apart. There, at one k-point, VASP relaxed seven defect structures with PBEsol, and then, with r²SCAN+rVV10, the best at each charge that the defect held. A relaxation stops, often at its first step in the second functional, once it is predicted to gain under 4 meV more in the first or 8 meV in the second, and that gain is counted. One that runs out of steps may have up to 50 meV left. The size correction (after Kumagai and Oba) uses a static permittivity of 15.0 to 16.7 by axis. Of two sites it is on the one that is lowest at a charge of −1, by 0.11 eV in PBEsol. Its other charges were started only there, and on another site its levels may differ.", "VASP then ran HSE06 on two of the defect's structures and on the perfect cell, with the atoms held. Those are the states that were stable in r²SCAN or might become so, and the hybrid hasn't tested any other charge. The valence-band top is the perfect cell's highest level, moved by r²SCAN's step from its k-point to the true top, and the gap of 1.0 eV is HSE06's by our DFT code. These values leave out spin–orbit coupling, which narrows the ground state's gap by 0.18 eV.", "As the Fermi level rises through the gap, the defect's charge goes from 0 to −1. (0/−1) is shallow: no deeper state of its hole was found, and a hydrogen-like model with a calculated band mass of 0.48 free-electron masses binds it by roughly 0.026 eV. No positive state was found to be stable in the gap.", "Counting from the valence-band top, the study from r²SCAN+rVV10's energies, in the same gap, has (0/−1) shallow, about 0.026 eV from its own band's edge by a hydrogen-like model.", "At a charge of −1, it has 6 Sb at 3.18 to 3.82 Å and 2 Al at 3.34 Å, where Sr had 6 Sb at 3.33 to 3.66 Å and 2 Al at 3.41 Å.", "Places off the site weren't searched at a charge of −1, and so small an ion may lie lower at one. Only the nearest neighbours are listed, so longer bonds may be left out.", "The remaining notes are on the crystal's structure and ground state.", "The ground state's band edges weren't searched for again with spin–orbit coupling, so its gap with that may be too wide."]}, "run_times": {"this_property": ["Our DFT code, r²SCAN single point (28 atoms, 12 k-points): 20 s on 4 vCPUs (Intel Xeon).", "Our DFT code, r²SCAN single point (28 atoms, 48 k-points): 72 s on 16 vCPUs (Intel Xeon).", "Our DFT code, r²SCAN single point with band energies, 3 runs (28 atoms): from 20 s (45 k-points, bands at 4 k-points) to 64 s (45 k-points, bands at 49 k-points) on 16 vCPUs (Intel Xeon), summing to 1.9 min.", "Our DFT code, HSE06 single point (28 atoms, 6 k-points): 78 s on 32 vCPUs (Intel Xeon).", "Our DFT code, r²SCAN DFPT Γ-point phonons, permittivity and Born charges with their ground state (28 atoms, 45 k-points, 128-point k-mesh for the field's response in a reduced basis): 33 min on 32 vCPUs (Intel Xeon).", "pydefect, finite-size charge corrections, 11 runs: 2 to 3 s each on 4 vCPUs (AMD EPYC), summing to 28 s.", "Its runs, timed or not, include those on the perfect crystal, and the semilocal search for the defect's structures."]}}